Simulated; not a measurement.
{"formula": "C13H13NO2S", "space_group": "P2_1", "property": "band gap", "method": {"name": "HSE06, without phonons or spin–orbit coupling, but for the values that name the coupling", "program": "dft", "known_error": ""}, "notes": ["Coordinates of k are in the reciprocal axes of the conventional cell."], "structure": {"cell": {"a": 5.416, "b": 7.932, "c": 13.321, "beta": 98.15}, "sites": [["C", "2a", -0.0116, 0, 0.4832], ["C", "2a", 0.0344, 0.5727, 0.951], ["C", "2a", 0.1017, 0.9374, 0.4031], ["C", "2a", 0.0979, 0.9765, 0.5824], ["C", "2a", 0.1995, 0.6696, 0.9074], ["C", "2a", 0.3245, 0.8896, 0.6049], ["C", "2a", 0.3317, 0.8521, 0.4248], ["C", "2a", 0.3556, 0.7042, 0.0781], ["C", "2a", 0.3827, 0.7451, 0.9803], ["C", "2a", 0.3821, 0.2591, 0.2708], ["C", "2a", 0.4408, 0.8283, 0.5261], ["C", "2a", 0.459, 0.7915, 0.3437], ["C", "2a", 0.4845, 0.2586, 0.827], ["H", "2a", 0.0096, 0.0257, 0.6446], ["H", "2a", 0.1241, 0.0018, 0.0849], ["H", "2a", 0.1057, 0.9078, 0.2626], ["H", "2a", 0.1867, 0.5669, 0.5336], ["H", "2a", 0.1879, 0.6874, 0.8263], ["H", "2a", 0.2158, 0.3003, 0.3019], ["H", "2a", 0.3409, 0.2563, 0.1886], ["H", "2a", 0.3713, 0.3653, 0.8461], ["H", "2a", 0.3549, 0.1581, 0.7973], ["H", "2a", 0.3607, 0.2297, 0.6348], ["H", "2a", 0.3835, 0.2612, 0.4598], ["H", "2a", 0.4362, 0.1334, 0.2995], ["H", "2a", 0.5292, 0.8285, 0.9626], ["O", "2a", 0.0104, 0.4597, 0.6925], ["O", "2a", 0.4158, 0.8739, 0.7051], ["N", "2a", 0.3676, 0.8129, 0.2502], ["S", "2a", 0.1021, 0.5737, 0.0806]], "relaxed_in": "r²SCAN+rVV10", "starting_structure": "a measured one from the Crystallography Open Database"}, "values": {"band_gap_eV": 3.29, "gap_type": "direct", "valence_top_at": "zone-boundary point k = (0, 0, 0.5)", "conduction_bottom_at": "zone-boundary point k = (0, 0, 0.5)", "least_direct_gap_eV": 3.29, "band_gap_with_spin_orbit_eV": 3.29}, "ground_state": {"method": "r²SCAN+rVV10", "program": "dft", "energy_above_hull_meV_per_atom": 223, "band_gap_eV": 2.51, "magnetic_order": "none"}, "notes_on_the_results": {"notes": ["Spin–orbit coupling doesn't change the gap in r²SCAN on this structure, and so is taken not to change HSE06's.", "The remaining notes are on the crystal's structure and ground state.", "Its volume ends 8% smaller than in the measured structure from which it began. The calculation leaves out thermal and zero-point expansion."]}, "run_times": {"this_property": ["HSE06 single point with band energies (60 atoms, 24 k-points, bands at 4 k-points): 54 s on 32 vCPUs (Intel Xeon).", "r²SCAN single point, 2 runs (60 atoms): 19 s (24 k-points) and 31 s (72 k-points) on 16 vCPUs (Intel Xeon).", "r²SCAN single point with band energies, 2 runs (60 atoms, 24 k-points): 25 s (bands at 22 k-points) and 48 s (bands at 56 k-points) on 16 vCPUs (Intel Xeon).", "r²SCAN+SOC single point with band energies (60 atoms, 24 k-points, with a search for the band edges over many further k-points): 2.9 min on 16 vCPUs (Intel Xeon).", "Together these used 1.8 vCPU-hours.", "Of these, the runs added for a study of the band edges with spin–orbit coupling (methods run: r²SCAN, r²SCAN+SOC) used 78 vCPU-minutes.", "A calculation may also rest on runs that weren't added for it."]}}